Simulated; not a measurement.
{"material": "amorphous SiO₂/largely crystalline HfO₂ with an oxide layer of Gd", "family": "dipole layers between amorphous silica and largely crystalline hafnia", "design": {"dopant": "Gd", "codopant": null, "share": 50}, "added_cations_1e14_per_cm2": {"Gd": 7.26}, "method": "Learned potentials made this structure. NEP89 quenched the two films, and PET-MAD relaxed them, and then, with every mass set to 25 u, melted the middle of the stack at 5000 K, held it at 3200 K for 4.5 ps, cooled it to 1400 K in 9 ps and then to 100 K, and relaxed it. r²SCAN in VASP at 420 eV (PAW, Γ point, dipole correction) then relaxed it for up to 12 steps, towards 0.12 eV/Å. Atoms tagged 0 stayed where the potentials put them, and those tagged 2 moved as one body. A threshold shift is the vacuum step of a blank, which is the same stack with a layer of HfO₂, less this stack's. The learned potential is poor for open 4f shells, so it melted Y in place of Gd, and only the DFT relaxation tells the two apart. There Gd is trivalent, with its 4f electrons held in the core, so their levels are left out of the gap. Our DFT code has no PAW file of Eu, Gd or Yb with 4f in the core, so VASP calculated these cells. The undoped ones are our DFT code's.", "check_against_measurements": "This method missed its check: for six elements, differences between mean shifts were 0.32 V off, where 0.25 was allowed and predicting no change gives 0.44. That supports a large change's direction, and not its size. The other quantities are unchecked. Measured with Gd alone, in other stacks: about −0.35 V from a cap of unknown dose, though +0.11 V without the gate's silicon overlayer (Caraveo-Frescas et al., Applied Physics Letters, 2012).", "limits": "There is no silicon channel, gate metal or fixed charge, and the layer was put at the interface by hand. The potentials have no explicit long-range electrostatics. PET-MAD's energies favour large dipoles more than r²SCAN's do, so it probably exaggerates differences between layers. The slab's free faces can set its gap. The melt's height is fixed by an assumed volume for each oxide, which the added thickness mostly repeats.", "note": "This is one small glass. Its step scatters from glass to glass by 0.6 to 1.2 V, depending on the layer, so only the mean of many is a prediction. A state's shares are of its weight inside VASP's PAW spheres, and another division would give other shares.", "zero_of_the_shifts": "The blank only adds HfO₂ to HfO₂, which should shift nothing, yet its vacuum step lies 0.26 ± 0.05 V from that of the stack with no layer, for an unknown cause. So the zero of these shifts is unsure by about that much, and those from the blank were mostly more negative than the measured ones.", "threshold_shift_of_all_cells_V": {"mean": -0.396, "standard_error": 0.07, "cells": 127, "mean_from_the_stack_with_no_layer": -0.132}, "r2SCAN": {"vacuum_step_hafnia_less_silica_eV": -1.741, "slab_gap_eV": 4.31, "highest_filled_state_shares": {"O": 0.93, "Si": 0.0, "Hf": 0.05, "Gd": 0.02}, "lowest_empty_state_shares": {"O": 0.15, "Si": 0.0, "Hf": 0.85, "Gd": 0.0}, "threshold_shift_V": -0.165, "largest_force_left_eV_per_angstrom": 0.123, "dopants": {"Gd": {"effective_coordination_number": 5.38, "oxygen_bond_angstrom": 2.268, "share_of_its_oxygens_on_Si": 0.49, "share_of_its_oxygens_on_Hf": 0.66}}, "Si_O_Si_bridges": 39, "oxygens_on_one_Si": 18, "O_O_bonds": 0}, "structure_from_the_learned_potentials": {"cell_angstrom": [10.5, 10.5, 29.0], "elements": "O O O O O Si O Si O O O O Si O Si O Si O Si O O O O Si O Si Si Si O Si O O O Si O Si Si O Si Si O O Si O O Si O Si O O O O O O O Si Si O O O O Si O O O O O O Si O O Si O Hf O O O O Hf Hf O O Hf O O Hf O O Hf O Hf O O O O O Hf O Hf O O O O O O O Hf O O O Hf Hf Hf O O Hf O Hf Hf O O O Hf Hf Hf O O O O O O Hf Hf Hf O O Hf O O O O O O Hf Gd Gd Gd O O O Gd Gd O Gd Gd O O O O O Gd O O O", "tags": "00010111010101100110000000010110111000000010110111001100010111111011110112222121121122112121222212112222122121122112121222111122211211121111121211111111111111111111", "positions_angstrom": [[1.98, 3.914, 7.79], [7.871, 2.614, 7.908], [5.545, 5.747, 6.412], [5.225, 9.859, 16.106], [4.013, 0.08, 5.832], [6.559, 4.026, 16.109], [5.842, 5.303, 10.299], [2.611, 5.093, 10.651], [9.98, 6.447, 5.03], [2.125, 7.586, 13.81], [4.756, 4.007, 8.18], [4.856, 9.77, 13.542], [0.583, 4.335, 8.52], [6.984, 10.434, 9.194], [6.023, 9.631, 14.654], [0.914, 9.46, 8.77], [7.845, 2.907, 6.293], [3.197, 4.716, 14.764], [1.974, 0.059, 9.39], [8.814, 4.104, 5.772], [8.344, 1.584, 5.458], [6.611, 7.559, 8.089], [1.002, 4.284, 5.376], [5.262, 9.753, 6.448], [1.362, 9.98, 6.256], [8.335, 0.04, 5.98], [10.143, 5.045, 5.871], [0.741, 8.488, 13.658], [5.351, 8.254, 5.825], [0.149, 7.788, 16.322], [10.072, 7.684, 12.939], [2.798, 0.661, 8.084], [8.555, 2.163, 13.298], [7.364, 1.612, 9.193], [5.166, 3.143, 16.184], [9.176, 7.733, 5.669], [5.084, 4.227, 6.61], [10.095, 8.07, 6.965], [2.203, 3.553, 6.202], [0.196, 9.522, 7.321], [6.27, 3.27, 6.042], [4.989, 9.603, 8.035], [8.141, 1.617, 14.778], [9.394, 0.018, 7.235], [8.684, 1.515, 10.131], [5.157, 3.875, 9.729], [2.123, 1.965, 5.897], [5.017, 6.678, 10.694], [0.286, 3.226, 14.187], [6.152, 2.554, 9.869], [6.756, 10.362, 6.319], [8.835, 9.25, 5.051], [5.611, 8.179, 10.267], [7.096, 0.412, 14.688], [10.26, 2.956, 8.692], [2.582, 0.539, 6.484], [6.294, 7.138, 6.542], [2.948, 9.941, 10.475], [7.734, 7.048, 5.861], [4.833, 6.959, 12.283], [10.294, 2.974, 11.504], [9.658, 3.333, 12.956], [9.062, 4.828, 16.732], [3.695, 3.837, 10.473], [0.965, 1.148, 10.092], [10.331, 5.324, 7.473], [7.668, 2.917, 15.635], [1.176, 5.016, 9.856], [10.184, 2.121, 10.113], [3.478, 6.439, 10.151], [3.7, 4.014, 5.794], [6.156, 8.974, 8.936], [8.804, 7.381, 20.238], [1.726, 7.152, 22.442], [5.224, 0.469, 23.97], [10.476, 0.782, 22.143], [5.223, 3.276, 23.908], [6.713, 4.728, 17.604], [8.727, 1.902, 22.437], [3.57, 3.44, 19.823], [6.834, 8.23, 14.458], [1.724, 0.469, 23.965], [0.025, 3.702, 19.919], [3.399, 7.459, 18.44], [5.228, 8.529, 23.916], [5.227, 7.153, 22.446], [3.529, 2.269, 18.132], [1.685, 2.204, 20.244], [3.477, 9.818, 23.541], [1.61, 7.392, 20.173], [10.478, 9.82, 23.539], [4.568, 7.147, 16.192], [3.476, 0.784, 22.15], [8.726, 5.717, 23.967], [5.221, 5.716, 23.969], [6.98, 8.561, 21.964], [3.534, 8.77, 16.763], [10.476, 6.036, 22.148], [8.66, 0.854, 18.83], [5.257, 7.789, 20.25], [1.724, 5.716, 23.963], [3.476, 6.036, 22.147], [1.722, 3.276, 23.902], [6.975, 6.037, 22.154], [6.945, 10.175, 18.593], [3.469, 3.306, 21.952], [10.473, 4.565, 23.532], [3.512, 4.838, 17.996], [10.476, 8.556, 21.961], [5.252, 4.668, 19.925], [8.616, 5.959, 18.302], [3.472, 4.566, 23.534], [5.225, 1.902, 22.44], [8.754, 2.152, 20.36], [6.568, 5.19, 14.948], [6.977, 9.819, 23.546], [9.504, 1.311, 15.642], [1.725, 1.901, 22.434], [7.153, 8.614, 19.841], [1.729, 8.527, 23.911], [8.725, 3.278, 23.906], [10.471, 3.307, 21.949], [1.841, 6.001, 18.385], [3.119, 3.616, 16.423], [10.406, 8.801, 19.736], [10.281, 10.305, 18.247], [6.974, 3.31, 21.954], [6.976, 0.787, 22.156], [8.728, 8.528, 23.919], [1.648, 2.241, 16.24], [3.881, 9.971, 18.46], [6.974, 4.567, 23.538], [6.85, 3.418, 19.815], [3.268, 8.731, 19.96], [8.789, 9.915, 20.274], [8.731, 0.47, 23.967], [10.253, 3.35, 16.367], [1.647, 9.9, 19.965], [1.933, 4.653, 19.971], [10.258, 2.524, 18.236], [0.136, 9.024, 15.187], [3.485, 8.56, 21.96], [9.846, 7.771, 17.75], [8.727, 7.155, 22.447], [5.242, 6.267, 18.327], [5.388, 1.015, 17.71], [8.38, 6.679, 14.022], [1.299, 4.701, 16.713], [9.245, 4.881, 13.086], [10.115, 6.619, 15.344], [1.722, 0.91, 18.324], [4.719, 6.199, 14.334], [10.492, 5.496, 18.909], [3.413, 8.938, 12.253], [0.992, 0.668, 14.873], [1.685, 7.533, 16.769], [8.464, 4.614, 19.813], [2.272, 10.225, 16.304], [7.111, 7.339, 18.279], [5.212, 2.082, 20.285], [1.202, 5.457, 13.963], [1.361, 9.884, 13.087], [7.174, 2.189, 18.247], [2.208, 5.224, 12.174]]}, "structure_after_r2SCAN": {"cell_angstrom": [10.5, 10.5, 29.0], "elements": "O O O O O Si O Si O O O O Si O Si O Si O Si O O O O Si O Si Si Si O Si O O O Si O Si Si O Si Si O O Si O O Si O Si O O O O O O O Si Si O O O O Si O O O O O O Si O O Si O Hf O O O O Hf Hf O O Hf O O Hf O O Hf O Hf O O O O O Hf O Hf O O O O O O O Hf O O O Hf Hf Hf O O Hf O Hf Hf O O O Hf Hf Hf O O O O O O Hf Hf Hf O O Hf O O O O O O Hf Gd Gd Gd O O O Gd Gd O Gd Gd O O O O O Gd O O O", "tags": "00010111010101100110000000010110111000000010110111001100010111111011110112222121121122112121222212112222122121122112121222111122211211121111121211111111111111111111", "positions_angstrom": [[1.98, 3.914, 7.79], [7.871, 2.614, 7.908], [5.545, 5.747, 6.412], [5.303, 9.818, 16.136], [4.013, 0.08, 5.832], [6.719, 3.939, 16.196], [5.853, 5.264, 10.261], [2.609, 5.028, 10.693], [9.98, 6.447, 5.03], [2.125, 7.523, 13.713], [4.756, 4.007, 8.18], [4.906, 9.727, 13.577], [0.583, 4.335, 8.52], [6.987, 10.415, 9.197], [6.079, 9.572, 14.68], [0.914, 9.46, 8.77], [7.845, 2.907, 6.293], [3.426, 4.682, 14.844], [1.983, 0.055, 9.386], [8.814, 4.104, 5.772], [8.344, 1.584, 5.458], [6.611, 7.559, 8.089], [1.002, 4.284, 5.376], [5.262, 9.753, 6.448], [1.362, 9.98, 6.256], [8.335, 0.04, 5.98], [10.143, 5.045, 5.871], [0.775, 8.468, 13.599], [5.351, 8.254, 5.825], [0.289, 7.742, 16.299], [10.017, 7.808, 12.893], [2.798, 0.661, 8.084], [8.645, 2.08, 13.34], [7.372, 1.596, 9.19], [5.304, 3.091, 16.287], [9.176, 7.733, 5.669], [5.084, 4.227, 6.61], [10.095, 8.07, 6.965], [2.203, 3.553, 6.202], [0.196, 9.522, 7.321], [6.27, 3.27, 6.042], [4.989, 9.603, 8.035], [8.256, 1.516, 14.818], [9.394, 0.018, 7.235], [8.696, 1.503, 10.119], [5.157, 3.835, 9.719], [2.123, 1.965, 5.897], [5.044, 6.625, 10.706], [0.348, 3.174, 14.211], [6.15, 2.52, 9.862], [6.756, 10.362, 6.319], [8.835, 9.25, 5.051], [5.576, 8.15, 10.254], [7.21, 0.304, 14.72], [10.26, 2.956, 8.692], [2.582, 0.539, 6.484], [6.294, 7.138, 6.542], [2.991, 9.952, 10.45], [7.734, 7.048, 5.861], [4.965, 6.891, 12.298], [10.313, 2.94, 11.51], [9.714, 3.283, 12.975], [9.202, 4.761, 16.744], [3.703, 3.79, 10.468], [0.98, 1.146, 10.084], [10.331, 5.324, 7.473], [7.781, 2.799, 15.701], [1.192, 4.999, 9.863], [10.197, 2.109, 10.109], [3.472, 6.404, 10.256], [3.7, 4.014, 5.794], [6.149, 8.965, 8.94], [8.934, 7.324, 20.272], [1.838, 7.113, 22.46], [5.336, 0.43, 23.987], [10.588, 0.743, 22.161], [5.335, 3.237, 23.925], [6.878, 4.645, 17.695], [8.839, 1.862, 22.454], [3.682, 3.402, 19.858], [6.808, 8.124, 14.498], [1.836, 0.43, 23.982], [0.145, 3.636, 19.945], [3.452, 7.419, 18.474], [5.34, 8.49, 23.933], [5.339, 7.114, 22.464], [3.627, 2.244, 18.176], [1.794, 2.16, 20.292], [3.589, 9.778, 23.559], [1.708, 7.334, 20.213], [10.59, 9.78, 23.557], [4.674, 7.135, 16.264], [3.588, 0.744, 22.167], [8.838, 5.677, 23.984], [5.333, 5.676, 23.987], [7.092, 8.522, 21.982], [3.619, 8.734, 16.808], [10.588, 5.996, 22.165], [8.766, 0.775, 18.883], [5.369, 7.747, 20.262], [1.836, 5.676, 23.98], [3.588, 5.997, 22.164], [1.834, 3.237, 23.92], [7.087, 5.998, 22.172], [7.059, 10.107, 18.643], [3.581, 3.266, 21.97], [10.585, 4.526, 23.549], [3.608, 4.806, 18.022], [10.588, 8.517, 21.979], [5.361, 4.599, 19.95], [8.76, 5.88, 18.321], [3.584, 4.527, 23.551], [5.337, 1.862, 22.458], [8.881, 2.093, 20.39], [6.726, 5.113, 15.062], [7.089, 9.78, 23.563], [9.63, 1.22, 15.672], [1.837, 1.862, 22.451], [7.28, 8.553, 19.872], [1.841, 8.488, 23.928], [8.837, 3.238, 23.923], [10.583, 3.268, 21.966], [1.934, 5.946, 18.379], [3.263, 3.565, 16.477], [10.517, 8.738, 19.784], [10.357, 10.213, 18.294], [7.086, 3.271, 21.972], [7.088, 0.747, 22.173], [8.84, 8.489, 23.936], [1.786, 2.215, 16.239], [3.961, 9.921, 18.501], [7.086, 4.527, 23.556], [6.973, 3.371, 19.84], [3.36, 8.676, 19.99], [8.896, 9.849, 20.319], [8.843, 0.431, 23.984], [10.377, 3.273, 16.39], [1.744, 9.832, 20.004], [2.047, 4.6, 19.968], [10.396, 2.464, 18.26], [0.256, 8.99, 15.179], [3.597, 8.52, 21.977], [10.038, 7.673, 17.761], [8.839, 7.116, 22.465], [5.359, 6.243, 18.353], [5.497, 0.978, 17.746], [8.494, 6.661, 13.972], [1.42, 4.65, 16.689], [9.237, 4.804, 13.1], [10.226, 6.593, 15.311], [1.818, 0.848, 18.339], [4.971, 6.203, 14.39], [10.614, 5.401, 18.918], [3.492, 8.881, 12.2], [1.13, 0.652, 14.813], [1.836, 7.45, 16.697], [8.592, 4.551, 19.843], [2.38, 10.176, 16.302], [7.284, 7.284, 18.316], [5.334, 2.032, 20.312], [1.416, 5.36, 14.13], [1.446, 9.845, 13.034], [7.315, 2.126, 18.3], [2.209, 5.061, 12.221]]}, "run_times": ["melt and quench of 2 cells with the learned potential PET-MAD, 64 runs (164 atoms): 2,354 to 4,982 s each on 4 vCPUs (AMD EPYC, Intel Xeon).", "r²SCAN relaxation in VASP, 128 runs (164 atoms): 1,077 to 14,718 s each on 16 vCPUs (AMD EPYC, Intel Xeon).", "HSE06 single point in VASP, 4 runs (164 atoms): 1,086 to 1,858 s each on 16 vCPUs (AMD EPYC)."]}